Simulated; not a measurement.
{"material": "amorphous Sn₆₀Zn₄₀ oxide", "family": "amorphous oxide semiconductors", "design": {"base": "Sn", "second": "Zn", "second_percent": 40, "third": null, "third_percent": 0, "fourth": null, "fourth_percent": 0}, "nominal_atomic_percent": {"O": 61.54, "Sn": 23.08, "Zn": 15.38}, "method": "One cell of this glass, which learned potentials quenched from the melt and DFT then relaxed. One cell's values scatter about the glass's. Springs kept the hot anions from pairing. So fast a quench leaves more disorder than a real glass has, and the composition may really crystallise or unmix. VASP then calculated the cells in r²SCAN+rVV10 at one k-point, without spin. A cell counts as relaxed if no force is over 0.15 eV/Å. A learned potential proposes how the ions follow a strain or a field, and directions in which it slides are pinned. That can leave one cell's modulus a fifth too high. The moduli are Voigt's averages, an upper bound. Neighbours are counted within 1.32 times the cation's usual distance to its three nearest anions, and their means are over the cations. The mean bond length averages each kind of bond's median. The formation energy is from the elements' crystals and molecules, whose runs had their own cutoff and k-meshes, with no correction. The electrons' responses are plain r²SCAN's. ε∞ is from our DFT code, by perturbation theory on a 3×3×3 mesh, with the cells as VASP had relaxed them. The ions' part of κ is VASP's, with Born charges from a finite field at one k-point. The spectrum is VASP's, of independent electrons on a 3×3×3 mesh, with the empty bands raised by HSE06's shift. Tauc's line is fitted where α is 30,000 to 200,000 per cm, and no gap is given where it ends well below the cells' lowest transitions. The index is at 633 nm, from our DFT code's ε∞, with that spectrum's dispersion.", "check_against_measurements": {"summary": "Against measurements on dense films and bulk glasses of oxides and oxynitrides, this method's mean error, and its root-mean-square error in a change, were: density 1% low and 5% (45 cases); Young's modulus 18% low and 21% (29 cases); index 1% high and 3% (34 cases); dielectric constant κ 3% low and 37% (76 cases); Tauc gap 13% low and 23% (31 cases, and 1 with no value). Over amorphous materials of all sorts, they were 1% high and 2% for 50 bond lengths, and 1% high and 13% for 53 coordination numbers. No formation energy or thermal conductivity was compared. Those cases had ε∞ from VASP's finite field at one k-point, so the index and κ with our DFT code's ε∞ haven't been compared with measurements.", "properties": {"density": {"bar": "met", "least_change_taken_as_resolved": "12%"}, "Young's modulus": {"bar": "missed, with an error in a change of 21% (23% among films), against a bar of 11% and 64% for predicting no change", "least_change_taken_as_resolved": "26%"}, "refractive index": {"bar": "missed, with an error in a change of 4.1% among films, against a bar of 3.5% and 19% for predicting no change", "least_change_taken_as_resolved": "7%"}, "dielectric constant κ": {"bar": "missed, with an error in a change of 37% (45% among films), against a bar of 15% and 90% for predicting no change", "least_change_taken_as_resolved": "57%"}, "mean bond length": {"bar": "missed, with an error in a change of 2.7% among films, against a bar of 2% and 22% for predicting no change", "least_change_taken_as_resolved": "4%"}, "mean coordination number": {"bar": "missed, with an error in a change of 13% (15% among films), against a bar of 10% and 69% for predicting no change", "least_change_taken_as_resolved": "17%"}}}, "atoms_in_the_cell": {"O": 62, "Sn": 23, "Zn": 16}, "density_g_per_cm3": 6.358, "youngs_modulus_gpa": 131.036, "mean_coordination": 5.359, "mean_bond_length_angstrom": 2.052, "formation_energy_ev_per_atom": -1.717, "static_dielectric_constant": 15.202, "refractive_index": 2.114, "bulk_modulus_gpa": 126.686, "shear_modulus_gpa": 49.35, "electronic_dielectric_constant": 4.256, "hse06_gap_between_levels_at_gamma_ev": 2.54, "failures": [], "structure_from_the_learned_potential": {"cubic_cell_side_angstrom": 10.778, "positions_angstrom": {"O": [[2.709, 2.116, 5.172], [10.674, 9.098, 5.506], [6.673, 0.263, 9.542], [4.584, 3.082, 2.763], [2.408, 5.131, 6.724], [0.032, 9.419, 8.351], [9.078, 5.95, 1.272], [7.671, 8.699, 8.306], [4.955, 3.322, 5.65], [3.253, 4.066, 8.829], [4.1, 5.563, 4.194], [10.331, 9.752, 2.085], [6.84, 1.693, 6.327], [5.224, 0.544, 4.144], [3.329, 0.387, 1.352], [2.411, 7.617, 5.002], [5.623, 10.238, 6.764], [1.447, 2.033, 8.122], [10.409, 3.587, 9.76], [8.059, 8.406, 2.643], [7.543, 3.174, 3.613], [3.113, 10.292, 6.123], [2.694, 4.529, 1.675], [8.454, 5.295, 9.125], [9.102, 1.371, 8.222], [2.062, 8.793, 0.339], [0.619, 7.02, 2.308], [1.373, 4.162, 4.256], [8.845, 1.572, 0.681], [2.515, 7.805, 8.085], [4.966, 8.57, 9.312], [0.866, 0.217, 3.981], [2.576, 9.351, 2.973], [10.537, 6.799, 7.101], [9.488, 5.318, 4.081], [4.649, 1.87, 7.768], [5.524, 9.306, 1.077], [0.522, 0.538, 10.747], [4.75, 7.488, 6.73], [10.009, 1.902, 5.227], [10.208, 3.686, 2.058], [5.813, 5.498, 8.226], [10.429, 4.137, 7.146], [6.532, 0.88, 1.624], [8.119, 7.153, 6.187], [8.449, 9.429, 0.298], [4.853, 5.059, 0.216], [1.283, 5.799, 9.595], [6.538, 5.742, 2.715], [4.233, 7.064, 1.992], [6.827, 7.103, 0.147], [7.954, 4.096, 6.595], [8.121, 0.211, 3.749], [6.955, 3.084, 9.063], [7.243, 3.854, 0.77], [4.645, 2.194, 10.647], [2.012, 2.712, 10.635], [10.216, 7.565, 10.381], [1.343, 1.879, 2.228], [5.558, 8.62, 3.86], [3.192, 10.579, 9.064], [8.342, 10.056, 6.211]], "Sn": [[10.748, 2.391, 0.611], [4.033, 9.238, 7.653], [6.647, 5.231, 10.098], [7.351, 0.301, 7.645], [9.284, 5.524, 6.022], [8.296, 4.56, 2.472], [8.867, 3.403, 8.34], [1.763, 9.466, 4.866], [1.097, 8.04, 9.477], [1.289, 4.089, 8.295], [8.379, 10.693, 1.823], [9.431, 8.545, 7.066], [6.239, 7.678, 2.13], [4.563, 1.221, 5.897], [9.675, 7.868, 1.536], [1.394, 10.477, 1.65], [3.21, 4.102, 5.141], [3.248, 1.854, 9.125], [3.251, 2.454, 1.42], [6.725, 1.979, 10.761], [6.771, 8.993, 10.111], [0.882, 2.214, 4.244], [4.62, 5.093, 2.273]], "Zn": [[4.367, 7.393, 4.798], [9.989, 5.603, 10.31], [6.583, 7.158, 7.351], [8.215, 2.55, 5.259], [9.718, 10.725, 4.819], [6.163, 1.981, 3.212], [3.94, 5.904, 7.866], [0.142, 0.589, 8.74], [3.874, 9.648, 10.69], [0.471, 5.209, 2.887], [1.552, 6.891, 6.487], [4.525, 10.139, 2.716], [2.412, 7.552, 2.086], [2.911, 4.987, 10.561], [5.951, 3.523, 7.312], [6.763, 9.908, 4.761]]}}, "structure_relaxed_by_dft": {"cubic_cell_side_angstrom": 10.759, "positions_angstrom": {"O": [[2.699, 2.104, 5.171], [10.646, 9.044, 5.492], [6.665, 0.251, 9.531], [4.564, 3.078, 2.767], [2.402, 5.12, 6.706], [0.044, 9.4, 8.323], [9.059, 5.944, 1.256], [7.675, 8.637, 8.301], [4.945, 3.319, 5.636], [3.245, 4.056, 8.821], [4.089, 5.557, 4.183], [10.322, 9.741, 2.085], [6.817, 1.7, 6.311], [5.199, 0.546, 4.142], [3.328, 0.391, 1.33], [2.402, 7.601, 4.974], [5.619, 10.218, 6.756], [1.452, 2.026, 8.085], [10.388, 3.579, 9.732], [8.057, 8.393, 2.651], [7.532, 3.171, 3.601], [3.102, 10.267, 6.118], [2.67, 4.536, 1.68], [8.435, 5.291, 9.102], [9.086, 1.371, 8.21], [2.061, 8.78, 0.335], [0.618, 7.013, 2.31], [1.369, 4.151, 4.245], [8.828, 1.56, 0.689], [2.527, 7.772, 8.066], [4.964, 8.539, 9.295], [0.833, 0.217, 4.01], [2.569, 9.355, 2.969], [10.512, 6.773, 7.111], [9.476, 5.321, 4.061], [4.647, 1.866, 7.762], [5.532, 9.293, 1.076], [0.518, 0.528, 10.71], [4.752, 7.478, 6.71], [9.992, 1.915, 5.245], [10.192, 3.672, 2.046], [5.791, 5.484, 8.219], [10.414, 4.127, 7.119], [6.512, 0.87, 1.631], [8.104, 7.137, 6.15], [8.443, 9.411, 0.3], [4.835, 5.048, 0.219], [1.284, 5.798, 9.577], [6.529, 5.729, 2.707], [4.232, 7.06, 1.984], [6.813, 7.085, 0.155], [7.927, 4.098, 6.581], [8.105, 0.22, 3.759], [6.945, 3.065, 9.048], [7.23, 3.844, 0.772], [4.637, 2.196, 10.634], [1.993, 2.703, 10.618], [10.2, 7.565, 10.358], [1.334, 1.858, 2.231], [5.553, 8.611, 3.858], [3.19, 10.556, 9.045], [8.334, 10.051, 6.222]], "Sn": [[10.722, 2.379, 0.597], [4.034, 9.217, 7.639], [6.633, 5.222, 10.086], [7.331, 0.323, 7.635], [9.268, 5.512, 6.002], [8.292, 4.557, 2.468], [8.849, 3.4, 8.317], [1.751, 9.45, 4.863], [1.102, 8.027, 9.453], [1.287, 4.084, 8.275], [8.362, 10.666, 1.835], [9.408, 8.52, 7.056], [6.236, 7.669, 2.139], [4.547, 1.224, 5.892], [9.661, 7.856, 1.529], [1.399, 10.453, 1.622], [3.204, 4.096, 5.13], [3.24, 1.85, 9.111], [3.236, 2.455, 1.416], [6.712, 1.97, 10.751], [6.77, 8.964, 10.091], [0.879, 2.207, 4.247], [4.609, 5.09, 2.272]], "Zn": [[4.364, 7.384, 4.787], [9.973, 5.601, 10.278], [6.581, 7.13, 7.342], [8.196, 2.54, 5.244], [9.699, 10.706, 4.834], [6.154, 1.975, 3.22], [3.919, 5.928, 7.858], [0.145, 0.586, 8.698], [3.883, 9.62, 10.674], [0.505, 5.189, 2.849], [1.536, 6.871, 6.455], [4.518, 10.133, 2.707], [2.414, 7.543, 2.097], [2.901, 5.014, 10.542], [5.935, 3.548, 7.293], [6.74, 9.895, 4.775]]}}, "run_times": ["r²SCAN response to a field in our DFT code, 4 runs (99 to 101 atoms): 25 to 32 s each on one H100."]}